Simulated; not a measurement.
{"formula": "Cs2TbHoS4", "space_group": "P-3m1", "property": "band gap", "method": {"name": "HSE06, without phonons or spin–orbit coupling", "program": "our DFT code", "known_error": "In our tests on six semiconductors with 4f electrons in the core, HSE06's gap was narrower than the measured one, mostly an edge of absorption, by 0.35 eV on average and by up to 0.6."}, "notes": ["Real 4f levels can lie within the gap, and absorb light below it.", "The remaining notes are on the crystal's structure and ground state.", "Tb and Ho are calculated as trivalent, with their 4f electrons held in the core, so those moments and levels are left out. Their PAW files are pslibrary's, regenerated with an added f projector that was set by agreement with VASP."], "structure": {"cell": {"a": 4.052, "c": 16.009}, "sites": [["Cs", "2d", "1/3", "2/3", 0.2509], ["Tb", "1a", 0, 0, 0], ["Ho", "1b", 0, 0, 0.5], ["S", "2d", "1/3", "2/3", 0.5907], ["S", "2d", "1/3", "2/3", 0.9074]], "relaxed_in": "r²SCAN+rVV10", "starting_structure": "a calculated one from the Open Quantum Materials Database"}, "values": {"band_gap_eV": 3.06, "gap_type": "indirect", "valence_top_at": "Γ", "conduction_bottom_at": "M", "least_direct_gap_eV": 3.72, "least_direct_gap_at": "M"}, "ground_state": {"method": "r²SCAN+rVV10", "program": "our DFT code", "energy_above_hull_meV_per_atom": 0, "band_gap_eV": 2.48, "magnetic_order_without_4f_moments": "none"}, "run_times": {"this_property": ["Our DFT code, HSE06 single point (8 atoms, 72 k-points): 52 s on 16 vCPUs (Intel Xeon)."]}}